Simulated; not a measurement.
{"formula": "Ca3B2N4", "space_group": "Pnnm", "property": "refractive index and optical absorption", "method": {"name": "r²SCAN by independent particles, moved to HSE06's gap, without excitons, local fields, phonons or spin–orbit coupling", "program": "dft", "known_error": "In our tests on 54 crystals with direct gaps over 1.2 eV, it missed the refractive index measured below the gap by 3% on average, while Abbe numbers were about a quarter too high, and absorption near the edge was often only half the measured."}, "notes": ["The onsets share the error of HSE06's gap. In our tests on 150 semiconductors to which it gave 1 to 4 eV, HSE06 missed the measured gap by 0.3 eV on average, and was up to about 1 eV too narrow in ionic ones.", "The remaining notes are on the crystal's structure and ground state.", "The gap in r²SCAN is typically 20 to 30% too narrow, by our tests."], "structure": {"cell": {"a": 7.354, "b": 10.429, "c": 10.191}, "sites": [["Ca", "2a", 0, 0, 0], ["Ca", "2b", 0, 0, 0.5], ["Ca", "2c", 0, 0.5, 0], ["Ca", "4g", 0.2471, 0.2416, 0], ["Ca", "8h", 0.0096, 0.7394, 0.2536], ["B", "4g", 0.259, 0.7399, 0], ["B", "8h", 0.238, 0.0043, 0.2553], ["N", "4g", 0.0773, 0.7457, 0], ["N", "4g", 0.4392, 0.728, 0], ["N", "8h", 0.2067, 0.1031, 0.1762], ["N", "8h", 0.2337, 0.4082, 0.1602]], "relaxed_in": "r²SCAN", "starting_structure": "a calculated one from the Alexandria database"}, "values": {"refractive_index_at_long_wavelengths": 1.98, "electronic_permittivity": 3.91, "refractive_index_at_589_nm": 2.04, "refractive_index_at_589_nm_by_polarisation": {"along a": 2.04, "along b": 2.05, "along c": 2.01}, "birefringence_at_long_wavelengths": 0.033, "birefringence_at_589_nm": 0.037, "abbe_number": 24, "onset_of_direct_absorption_at_1_per_μm_eV": 4.59, "onset_above_band_gap_eV": 1.02, "onset_of_direct_absorption_at_10_per_μm_eV": 4.94, "direct_absorption_at_589_nm_per_μm": 0, "efficiency_of_an_ideal_solar_cell_0.5_μm_thick_by_direct_absorption_percent": 0.0}, "ground_state": {"method": "r²SCAN", "program": "dft", "energy_above_hull_meV_per_atom": 0, "magnetic_order": "none"}, "notes_on_the_results": {"notes": ["Every transition is moved up by 0.66 eV, which makes the least direct gap 3.57 eV, as in HSE06. That is also its band gap. The calculated cell is nearly 2 copies of a smaller one, whose bands it folds together, so the least direct gap here may be an indirect gap of that smaller cell.", "The transition across r²SCAN's least direct gap, at Γ in this cell's folded zone, is forbidden or nearly so: its Kane energy 2|p|²/m is under 0.01 eV. The first transition at that point whose mean Kane energy is 1 eV or more lies 1.00 eV higher.", "Direct absorption that is under 1 per μm, but can still matter in a thick piece, begins at the least direct gap of 3.57 eV.", "Some polarisation reaches 1 per μm at 4.57 eV, and at 4.72 eV all of them do, a spread of 0.15 eV. By axis, it is first reached at 4.58 eV along a, 4.57 eV along b and 4.72 eV along c.", "Up to 11 eV, the mean ε₂, smoothed by 0.1 eV, has peaks of 6.1 at 5.4 eV and 5.9 at 8.8 eV."]}, "run_times": {"this_property": ["HSE06 single point with band energies (54 atoms, 3×3×3 k-mesh, bands at 6 k-points): 60 s on 32 vCPUs (AMD EPYC).", "r²SCAN single point with independent-particle optics (54 atoms, 24 k-points, 12-point k-mesh for the optics, 423 bands, k·p interpolation between the k-points): 99 s on 16 vCPUs (AMD EPYC).", "r²SCAN single point with independent-particle optics (54 atoms, 24 k-points, 1 k-point for the optics, 175 empty bands): 39 s on 16 vCPUs (AMD EPYC).", "Together these used 69 vCPU-minutes."]}}